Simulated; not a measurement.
{"material": "monolayer ZrSe₂ on Td-WTe₂", "family": "contacts to monolayer semiconductors", "design": {"channel": "ZrSe2", "contact": "Td-WTe2", "face": null}, "system": "monolayer ZrSe₂ on Td-WTe₂", "channel": "ZrSe₂", "contact": "Td-WTe₂", "contact_structure": "Td, of 1T′ sheets", "contact_face": "(001)", "method": "One unstrained sheet on a slab of the contact, relaxed in r²SCAN+rVV10 by our DFT code, with 0.1 eV of Gaussian smearing, from a structure that the learned potential PET-MAD had chosen and relaxed. The free sheet's HSE06 band edges, with spin–orbit shifts from r²SCAN in VASP, are placed by the electrostatic potential at the sheet's innermost atoms. The values are the cells' weighted mean.", "check_against_measurements": {"summary": "Against published spectra of 18 monolayers on clean conductors (such as those of Bruix et al.), hole barriers were 0.20 eV off (root mean square, and 0.64 at worst), and the change from one channel to another 0.13 eV off, while three monolayer transistors' electron barriers (Xing et al. and Liu et al.) were 0.16 to 0.63 eV under the calculated ones. The change from one contact to another is much less sure: in those spectra it was 0.23 eV off, no better than predicting no change (0.20), and in devices, mostly of thicker flakes that were calculated as one sheet, it was 0.34 eV off against 0.42, a gain that rests on one laboratory's series, with only 5 of 14 large calculated changes measured at half their size or more. One more measured contact gave no result, as its relaxation didn't settle. A later comparison, with one spectrum each of MoSSe, WSSe, PtTe₂, phosphorene, arsenene and PbI₂ (such as that of Sakano et al.), was worse: their hole barriers were 0.38 eV off (0.73 for phosphorene), and a change of channel 0.41 eV, against 0.73 for predicting none. Beyond those, only the dichalcogenides of Mo and W, PtSe₂, InSe and GaSe were compared. The other properties, the metallic compounds and most of the other contacts weren't.", "properties": {"electron barrier": {"bar": "missed, with an error of 0.23 eV in a change of contact in spectra, against 0.20 for predicting no change, though it met the bar in devices and, over all the spectra, for a change of channel", "least_change_taken_as_resolved": "0.45 eV"}, "hole barrier": {"bar": "missed, with an error of 0.23 eV in a change of contact in spectra, against 0.20 for predicting no change, though it met the bar in devices and, over all the spectra, for a change of channel", "least_change_taken_as_resolved": "0.45 eV"}}, "failed": {"a barrier's change between two contacts, against spectra": "an error in a change of 0.23 eV, against a bar of 0.40 and 0.20 for predicting no change, though it beat that against devices"}}, "limits": "This is an ideal, clean and static contact to an undoped sheet, unlike a metal that is evaporated straight onto one. The free sheet's edges are moved rigidly, which leaves out the contact's screening of the gap and the mixing of their states. Barriers read from transistors can be far lower. Only pure Fe, Co and Ni have spin, and no charge density wave is looked for, though a contact's free top layer can relax into one. The sheet can shift one thin slab's work function by up to about 0.3 eV.", "definitions": "The electron barrier is the sheet's conduction edge less the Fermi level, and the hole barrier the Fermi level less its valence edge. The spacing is between the two facing planes of atoms. The work of separation parts the two without letting either relax.", "free_sheet": {"structure": "1T", "lattice_A": [3.792, 3.792], "ionisation_energy_eV": 6.015, "electron_affinity_eV": 4.972}, "values": {"electron_barrier_eV": 0.223, "hole_barrier_eV": 0.819, "work_function_of_slab_underside_eV": 4.515, "vacuum_level_change_on_adding_sheet_eV": 0.666, "rigid_work_of_separation_J_per_m2": 0.262, "spacing_between_outer_planes_A": 3.391}, "cells": [{"contact_thickness": "2 layers", "contact_strains": [0.0185, -0.0255], "area_A2": 174.37, "weight": 1, "values": {"electron_barrier_eV": 0.223, "hole_barrier_eV": 0.819, "work_function_of_slab_underside_eV": 4.515, "vacuum_level_change_on_adding_sheet_eV": 0.666, "rigid_work_of_separation_J_per_m2": 0.262, "spacing_between_outer_planes_A": 3.391}, "largest_force_eV_per_A": 0.016, "structure_from_learned_potential": {"cell_A": [[-11.377, -6.568, 0.0], [3.792, -13.137, 0.0], [0.0, 0.0, 32.259]], "symbols": ["Zr", "Se", "Se", "Zr", "Se", "Se", "Zr", "Se", "Se", "Zr", "Se", "Se", "Zr", "Se", "Se", "Zr", "Se", "Se", "Zr", "Se", "Se", "Zr", "Se", "Se", "Zr", "Se", "Se", "Zr", "Se", "Se", "Zr", "Se", "Se", "Zr", "Se", "Se", "Zr", "Se", "Se", "Zr", "Se", "Se", "Te", "Te", "Te", "Te", "Te", "Te", "Te", "Te", "Te", "Te", "Te", "Te", "Te", "Te", "Te", "Te", "W", "W", "W", "W", "W", "W", "W", "W", "W", "W", "W", "W", "W", "W", "W", "W", "Te", "Te", "Te", "Te", "Te", "Te", "Te", "Te", "Te", "Te", "Te", "Te", "Te", "Te", "Te", "Te", "Te", "Te", "Te", "Te", "Te", "Te", "Te", "Te", "Te", "Te", "Te", "Te", "Te", "Te", "Te", "Te", "W", "W", "W", "W", "W", "W", "W", "W", "W", "W", "W", "W", "W", "W", "W", "W", "Te", "Te", "Te", "Te", "Te", "Te", "Te", "Te", "Te", "Te", "Te", "Te", "Te", "Te", "Te", "Te"], "positions_A": [[-7.388, -23.375, 23.683], [-7.39, -21.189, 25.251], [-5.479, -22.264, 22.137], [-9.293, -20.1, 23.695], [-9.296, -17.898, 25.245], [-7.39, -18.985, 22.153], [-11.192, -16.822, 23.678], [-11.185, -14.618, 25.229], [-9.293, -15.708, 22.122], [-5.487, -20.091, 23.712], [-5.492, -17.892, 25.259], [-3.598, -19.003, 22.106], [-7.396, -16.803, 23.7], [-7.398, -14.609, 25.25], [-5.498, -15.723, 22.104], [-9.291, -13.519, 23.678], [-9.284, -11.334, 25.243], [-7.38, -12.428, 22.109], [-1.702, -20.101, 23.683], [-1.695, -17.91, 25.239], [0.202, -19.004, 22.107], [-3.602, -16.825, 23.686], [-3.598, -14.629, 25.246], [-1.69, -15.733, 22.136], [-5.497, -13.545, 23.69], [-5.486, -11.34, 25.244], [-3.596, -12.457, 22.13], [-7.383, -10.25, 23.694], [-7.375, -8.05, 25.253], [-5.493, -9.157, 22.109], [0.208, -16.822, 23.691], [0.199, -14.629, 25.253], [2.105, -15.71, 22.107], [-1.697, -13.539, 23.698], [-1.7, -11.336, 25.244], [0.191, -12.444, 22.107], [-3.6, -10.25, 23.682], [-3.587, -8.053, 25.231], [-1.707, -9.159, 22.092], [-1.697, -6.967, 23.667], [-1.69, -4.778, 25.237], [0.204, -5.851, 22.094], [0.323, 0.026, 18.686], [-4.912, -4.862, 18.727], [1.236, -3.251, 18.711], [-3.936, -8.143, 18.738], [2.214, -6.53, 18.738], [-2.973, -11.419, 18.72], [3.189, -9.823, 18.718], [-2.048, -14.705, 18.71], [-4.676, -17.198, 18.128], [-2.311, -2.419, 18.099], [-7.523, -7.35, 18.134], [-1.36, -5.696, 18.132], [-6.568, -10.624, 18.153], [-0.399, -8.982, 18.134], [-5.615, -13.906, 18.148], [0.548, -12.275, 18.099], [-7.1, -17.835, 16.714], [-4.744, -3.045, 16.724], [-9.945, -8.001, 16.711], [-3.792, -6.323, 16.738], [-9.0, -11.268, 16.741], [-2.836, -9.598, 16.736], [-8.047, -14.541, 16.743], [-1.891, -12.89, 16.72], [2.549, -13.492, 16.508], [-6.465, -5.274, 16.538], [-0.305, -3.635, 16.518], [-5.508, -8.557, 16.554], [0.652, -6.91, 16.545], [-4.561, -11.835, 16.553], [1.606, -10.195, 16.536], [-3.621, -15.121, 16.538], [-8.887, -5.915, 15.148], [-2.74, -4.265, 15.144], [-7.931, -9.205, 15.158], [-1.78, -7.534, 15.161], [-6.989, -12.473, 15.172], [-0.832, -10.816, 15.156], [-6.047, -15.754, 15.158], [0.106, -14.116, 15.138], [2.698, -11.651, 14.536], [-2.525, -16.585, 14.548], [-0.139, -1.812, 14.524], [-5.358, -6.736, 14.558], [0.818, -5.092, 14.548], [-4.41, -10.012, 14.562], [1.761, -8.364, 14.557], [-3.473, -13.293, 14.553], [-6.158, -17.557, 11.175], [-3.788, -2.778, 11.175], [-9.002, -7.704, 11.175], [-2.84, -6.062, 11.175], [-8.054, -10.988, 11.175], [-1.892, -9.346, 11.175], [-7.106, -14.273, 11.175], [-0.944, -12.63, 11.175], [2.646, -13.442, 10.571], [-6.36, -5.232, 10.571], [-0.198, -3.59, 10.571], [-5.412, -8.516, 10.571], [0.75, -6.874, 10.571], [-4.464, -11.8, 10.571], [1.698, -10.158, 10.571], [-3.516, -15.084, 10.571], [-10.082, -6.224, 9.179], [-3.92, -4.581, 9.179], [-9.134, -9.508, 9.179], [-2.972, -7.866, 9.179], [-8.186, -12.792, 9.179], [-2.024, -11.15, 9.179], [-7.238, -16.076, 9.179], [-1.076, -14.434, 9.179], [-4.575, -17.135, 8.992], [-2.204, -2.356, 8.992], [-7.419, -7.282, 8.992], [-1.256, -5.64, 8.992], [-6.471, -10.566, 8.992], [-0.308, -8.924, 8.992], [-5.523, -13.851, 8.992], [0.64, -12.209, 8.992], [3.08, -11.558, 7.595], [-2.135, -16.485, 7.595], [0.236, -1.706, 7.595], [-4.979, -6.632, 7.595], [1.184, -4.99, 7.595], [-4.031, -9.916, 7.595], [2.132, -8.274, 7.595], [-3.083, -13.2, 7.595], [-8.494, -5.8, 7.0], [-2.332, -4.158, 7.0], [-7.546, -9.084, 7.0], [-1.383, -7.442, 7.0], [-6.598, -12.369, 7.0], [-0.435, -10.727, 7.0], [-5.65, -15.653, 7.0], [0.513, -14.011, 7.0]]}, "structure_after_dft": {"cell_A": [[-11.377, -6.568, 0.0], [3.792, -13.137, 0.0], [0.0, 0.0, 32.259]], "symbols": ["Zr", "Se", "Se", "Zr", "Se", "Se", "Zr", "Se", "Se", "Zr", "Se", "Se", "Zr", "Se", "Se", "Zr", "Se", "Se", "Zr", "Se", "Se", "Zr", "Se", "Se", "Zr", "Se", "Se", "Zr", "Se", "Se", "Zr", "Se", "Se", "Zr", "Se", "Se", "Zr", "Se", "Se", "Zr", "Se", "Se", "Te", "Te", "Te", "Te", "Te", "Te", "Te", "Te", "Te", "Te", "Te", "Te", "Te", "Te", "Te", "Te", "W", "W", "W", "W", "W", "W", "W", "W", "W", "W", "W", "W", "W", "W", "W", "W", "Te", "Te", "Te", "Te", "Te", "Te", "Te", "Te", "Te", "Te", "Te", "Te", "Te", "Te", "Te", "Te", "Te", "Te", "Te", "Te", "Te", "Te", "Te", "Te", "Te", "Te", "Te", "Te", "Te", "Te", "Te", "Te", "W", "W", "W", "W", "W", "W", "W", "W", "W", "W", "W", "W", "W", "W", "W", "W", "Te", "Te", "Te", "Te", "Te", "Te", "Te", "Te", "Te", "Te", "Te", "Te", "Te", "Te", "Te", "Te"], "positions_A": [[-7.387, -23.373, 23.56], [-7.392, -21.196, 25.143], [-5.474, -22.26, 22.023], [-9.287, -20.096, 23.574], [-9.307, -17.906, 25.144], [-7.384, -18.975, 22.052], [-11.187, -16.819, 23.554], [-11.196, -14.624, 25.118], [-9.282, -15.708, 22.021], [-5.483, -20.088, 23.605], [-5.479, -17.897, 25.164], [-3.611, -18.999, 21.98], [-7.391, -16.8, 23.616], [-7.396, -14.606, 25.16], [-5.505, -15.723, 22.002], [-9.289, -13.516, 23.578], [-9.287, -11.332, 25.138], [-7.381, -12.434, 22.0], [-1.697, -20.097, 23.529], [-1.689, -17.926, 25.119], [0.21, -19.001, 21.968], [-3.597, -16.818, 23.569], [-3.593, -14.633, 25.144], [-1.691, -15.734, 22.018], [-5.495, -13.538, 23.585], [-5.481, -11.333, 25.133], [-3.601, -12.468, 22.011], [-7.381, -10.247, 23.58], [-7.361, -8.047, 25.135], [-5.503, -9.165, 21.971], [0.209, -16.82, 23.57], [0.201, -14.636, 25.141], [2.1, -15.712, 21.985], [-1.696, -13.534, 23.584], [-1.707, -11.334, 25.124], [0.192, -12.447, 21.988], [-3.597, -10.246, 23.542], [-3.592, -8.056, 25.098], [-1.7, -9.163, 21.956], [-1.694, -6.968, 23.533], [-1.69, -4.788, 25.118], [0.21, -5.856, 21.975], [0.303, 0.04, 18.577], [-4.929, -4.851, 18.619], [1.227, -3.236, 18.595], [-3.95, -8.136, 18.625], [2.196, -6.515, 18.619], [-2.99, -11.411, 18.606], [3.166, -9.808, 18.602], [-2.072, -14.694, 18.6], [-4.743, -17.189, 18.018], [-2.375, -2.401, 17.998], [-7.59, -7.342, 18.023], [-1.425, -5.68, 18.021], [-6.633, -10.618, 18.035], [-0.464, -8.968, 18.02], [-5.682, -13.897, 18.03], [0.484, -12.258, 17.996], [-7.146, -17.833, 16.607], [-4.79, -3.041, 16.623], [-9.99, -7.994, 16.604], [-3.838, -6.322, 16.637], [-9.044, -11.266, 16.628], [-2.88, -9.596, 16.626], [-8.094, -14.539, 16.632], [-1.935, -12.884, 16.612], [2.499, -13.48, 16.415], [-6.513, -5.266, 16.447], [-0.354, -3.622, 16.424], [-5.556, -8.549, 16.458], [0.601, -6.898, 16.446], [-4.607, -11.824, 16.452], [1.556, -10.183, 16.437], [-3.668, -15.11, 16.442], [-8.913, -5.908, 15.058], [-2.768, -4.26, 15.06], [-7.957, -9.196, 15.065], [-1.808, -7.53, 15.069], [-7.014, -12.469, 15.074], [-0.857, -10.812, 15.059], [-6.073, -15.75, 15.065], [0.079, -14.111, 15.051], [2.623, -11.649, 14.44], [-2.598, -16.585, 14.456], [-0.218, -1.808, 14.43], [-5.434, -6.734, 14.464], [0.738, -5.088, 14.449], [-4.485, -10.009, 14.462], [1.684, -8.36, 14.457], [-3.545, -13.292, 14.454], [-6.158, -17.557, 11.375], [-3.788, -2.778, 11.375], [-9.002, -7.704, 11.375], [-2.84, -6.062, 11.375], [-8.054, -10.988, 11.375], [-1.892, -9.346, 11.375], [-7.106, -14.273, 11.375], [-0.944, -12.63, 11.375], [2.646, -13.442, 10.757], [-6.36, -5.232, 10.757], [-0.198, -3.59, 10.757], [-5.412, -8.516, 10.757], [0.75, -6.874, 10.757], [-4.464, -11.8, 10.757], [1.698, -10.158, 10.757], [-3.516, -15.084, 10.757], [-10.082, -6.224, 9.387], [-3.92, -4.581, 9.387], [-9.134, -9.508, 9.387], [-2.972, -7.866, 9.387], [-8.186, -12.792, 9.387], [-2.024, -11.15, 9.387], [-7.238, -16.076, 9.387], [-1.076, -14.434, 9.387], [-4.575, -17.135, 9.195], [-2.204, -2.356, 9.195], [-7.419, -7.282, 9.195], [-1.256, -5.64, 9.195], [-6.471, -10.566, 9.195], [-0.308, -8.924, 9.195], [-5.523, -13.851, 9.195], [0.64, -12.209, 9.195], [3.08, -11.558, 7.815], [-2.135, -16.485, 7.815], [0.236, -1.706, 7.815], [-4.979, -6.632, 7.815], [1.184, -4.99, 7.815], [-4.031, -9.916, 7.815], [2.132, -8.274, 7.815], [-3.083, -13.2, 7.815], [-8.494, -5.8, 7.211], [-2.332, -4.158, 7.211], [-7.546, -9.084, 7.211], [-1.383, -7.442, 7.211], [-6.598, -12.369, 7.211], [-0.435, -10.727, 7.211], [-5.65, -15.653, 7.211], [0.513, -14.011, 7.211]]}}], "notes_on_the_results": {"notes": ["in the slab's own method the sheet's conduction edge lies at +0.05 eV from the Fermi level, so with 0.1 eV of smearing electrons enter that band and hold the Fermi level there; the electron barrier uses HSE06's edge with its spin–orbit shift, which lies at +0.18 eV from that one"]}, "run_times": ["starting structure from the learned potential PET-MAD (138 atoms): 52 s on 16 vCPUs (Intel Xeon).", "r²SCAN+rVV10 relaxation in our DFT code (138 atoms): 1,775 s on 60 vCPUs (AMD EPYC).", "r²SCAN+rVV10 single point in our DFT code (138 atoms): 255 s on 60 vCPUs (Intel Xeon).", "r²SCAN+rVV10 single points on the whole and its two parts in our DFT code (138 atoms): 278 s on 60 vCPUs (AMD EPYC)."]}